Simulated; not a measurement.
{"fragment": "PF3", "formula": "PF3", "face": "Mo(110)", "about": "Part of a network of reactions for the thermal atomic layer deposition of Mo on itself. The slab was cut from the crystal at rev-vdW-DF2's lattice (a = 3.149 Å), and is 6.7 Å thick, with its lowest 50% of atoms held. In rev-vdW-DF2's tests of this slab with Cl, CO and an adatom, a finer k-mesh than the energies' moved an energy of adsorption by up to 0.03 eV (1.5%), a wider cell (where the site was the same) by 0.02 eV (0.8%), and more held layers by 0.02 eV (0.9%), where the percentages are of those energies' mean size. ", "method": "Plane-wave PAW DFT. rev-vdW-DF2 made the structures and vibrations, from starts that learned potentials proposed, and r²SCAN+rVV10, optB88-vdW and RPBE are single points on those structures. optB88-vdW is close kin to rev-vdW-DF2, so their agreement shows little, and RPBE has no dispersion, so it binds large fragments too weakly. A star marks what is adsorbed. Each fragment is alone in its cell on a clean face, where a film that grows is crowded and rough. Energies are electronic, with no zero-point energy unless they say so. The slab is Mo64, with its lowest 32 atoms held, in a cell of 1.12 nm² by 22.5 Å, with a dipole correction. Its k-mesh is 2×2 shifted for structures and 3×3 for energies, which are extrapolated from a Gaussian smearing of 0.2 eV. Each energy had a search for lower electronic states. rev-vdW-DF2's also tested for a magnet, and the other methods have spin only where it found one. Free molecules and solids were relaxed in rev-vdW-DF2 too, in cells and meshes of their own, and each method has one cutoff for them and the slab. Atoms count as bonded within 1.22 times the sum of their covalent radii plus 0.1 Å, and hollows of different stacking aren't told apart. Wavenumbers are with the slab held still, so by the reduced mass the stretch of a bond to one of its atoms is too low, by up to about half where that atom is much the lighter.", "search": "The learned potential PET-MAD relaxed 112 starts, which were made by docking it at random sites. It then tried 64 changes to the lowest. Another learned potential relaxed 144 more starts. DFT relaxed 5 of the proposed structures.", "known_errors": ["Against 9 binding energies of H, O and small molecules on Ru, Rh and Ir, derived from measurements, the mean absolute error was 0.33 eV (29% of the mean size) in rev-vdW-DF2, 0.49 (43%) in r²SCAN+rVV10, 0.33 (29%) in optB88-vdW and 0.29 (25%) in RPBE. In rev-vdW-DF2, all of them were too strong. RPBE's error is mostly that of NH₃ and two alkanes, which it binds too weakly or not at all. In rev-vdW-DF2, 7 differences between them of over 0.2 eV (0.61 on average) were 25% off, and 100% had the right sign. So rev-vdW-DF2 missed our pass mark (0.2 eV and 25%, with differences under 50% off and 85% right in sign). Trends between faces are barely tested. No measured case had a halogen, a precursor or a large ligand, or was on Mo or a compound.", "A random 75 early fragments were searched again, about three times as hard and from another seed. In rev-vdW-DF2 that found a state over 0.1 eV lower (3% of a mean formation energy) in 6 of them, by at most 0.8 eV. The larger ones among them had had about 50 to 65 starts on PET-MAD, where later ones have 112."], "first_starts_that_became_something_else_on_PET-MAD": {"PF2* + F*": 40, "PF* + 2 F*": 10, "3 F* + P*": 5}, "adsorption_energy_eV": {"reaction": "PF3(g) → PF3*", "rev-vdW-DF2": -1.54, "r²SCAN+rVV10": -1.88, "optB88-vdW": -1.53, "RPBE": -0.92, "range": "0.96 eV, 65% of their mean size (0.35 eV without RPBE)", "signs": "agree"}, "formation_energy_eV": {"reaction": "3 HF(g) + PH3(g) → PF3* + 3 H2(g)", "rev-vdW-DF2": -2.94, "r²SCAN+rVV10": -3.28, "optB88-vdW": -3.07, "RPBE": -1.94, "range": "1.34 eV, 48% of their mean size (0.34 eV without RPBE)", "signs": "agree"}, "desorption": {"about": "Whole, by detailed balance with an ideal gas, assuming that every collision sticks with no barrier, on 15 sites a nm². It may react sooner. The adsorbate's atoms vibrate harmonically on a rigid slab, with imaginary modes and those under 50 cm⁻¹ raised to that, which understates the entropy of what is loosely bound.", "°C": [200, 300, 400], "rev-vdW-DF2_zero_point_change_on_adsorbing_eV": 0.03, "free_energy_of_adsorption_at_10_Pa_eV": {"rev-vdW-DF2": [-0.29, -0.04, 0.2], "r²SCAN+rVV10": [-0.63, -0.38, -0.14], "optB88-vdW": [-0.28, -0.03, 0.21], "RPBE": [0.33, 0.58, 0.82]}, "log10_rate_constant_per_s": {"rev-vdW-DF2": [0.8, 3.5, 5.3], "r²SCAN+rVV10": [-2.8, 0.5, 2.8], "optB88-vdW": [0.9, 3.6, 5.4], "RPBE": [7.5, 9.0, 10.0], "range": [10.3, 8.5, 7.2], "range_without_RPBE": [3.7, 3.1, 2.6]}}, "in_rev-vdW-DF2": {"bonded": "F to 1 Mo; P to 2 Mo", "bonds_to_the_slab_Å": {"F1–Mo(s)": [2.46], "P2–Mo(s)": [2.33, 3.08]}, "own_bonds_Å": {"F1–P2": 1.67, "P2–F3": 1.6, "P2–F4": 1.6}, "bader_charge_e": -0.52, "bader_charges_e": {"F1": -0.81, "P2": 1.9, "F3": -0.8, "F4": -0.8}, "work_function_eV": {"clean": 4.84, "with_it": 5.14}, "d_band_centre_of_the_bonded_atoms_when_clean_eV": -0.21, "largest_move_of_a_slab_atom_Å": 0.1, "wavenumbers_cm-1": "22 53 64 174 181 204 314 342 475 600 756 772", "poses_and_their_eV_above_it_on_the_structures_mesh": [["F to 1 Mo; P to 2 Mo", 0.0], ["P to 2 Mo; F to 1 Mo", 0.0], ["P to 2 Mo", 0.01], ["P to 1 Mo", 0.02]], "structure_Å": "F1 0.00 0.00 2.44; P2 -0.95 -1.36 2.21; F3 -2.04 -0.87 3.27; F4 -0.11 -2.22 3.26; Mo(s) 0.30 0.42 0.04; Mo(s) -1.48 -2.10 0.07"}, "run_times": ["a search for a fragment's poses with the learned potential PET-MAD (68 atoms): 407 s on 16 vCPUs (AMD EPYC).", "relaxations with a learned potential, and not DFT (68 atoms): 22 s on one shared H100.", "rev-vdW-DF2 relaxation of a slab, 6 runs (64 to 68 atoms): 29 to 177 s each on 16 vCPUs (AMD EPYC).", "rev-vdW-DF2 single point on a slab, with a search for lower electronic states, 4 runs (64 to 68 atoms): 19 to 368 s each on 16 vCPUs (AMD EPYC).", "r²SCAN+rVV10 single point on a slab, with a search for lower electronic states, 2 runs (64 to 68 atoms): 123 to 255 s each on 16 vCPUs (AMD EPYC).", "optB88-vdW single point on a slab, with a search for lower electronic states, 2 runs (64 to 68 atoms): 37 to 76 s each on 16 vCPUs (AMD EPYC).", "RPBE single point on a slab, with a search for lower electronic states, 2 runs (64 to 68 atoms): 32 to 56 s each on 16 vCPUs (AMD EPYC).", "rev-vdW-DF2 force constants of an adsorbate by finite differences in the DFT code (68 atoms): 425 s on 16 vCPUs (AMD EPYC)."]}